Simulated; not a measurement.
{"formula": "Sr(BrO3)2·H2O", "space_group": "C2/c", "property": "effective masses", "method": {"name": "r²SCAN without spin–orbit coupling or phonons, as the bare bands' conductivity masses, averaged over each edge's carriers at 300 K", "program": "The DFT code and BoltzTraP2 26.3.1", "known_error": "We have no test on bands as narrow as its holes', whose masses depend strongly on the functional, and whose real carriers often hop as small polarons, while in our tests the electrons' masses of 12 semiconductors were 8% off HSE06's."}, "notes": ["A carrier's mass is the harmonic mean over directions.", "The distance to the next band is the least at one k-point, among the states within 0.1 eV of the edge.", "Coordinates of k are in the reciprocal axes of the conventional cell.", "The remaining notes are on the crystal's structure and ground state.", "The gap in r²SCAN is typically 20 to 30% too narrow, by our tests."], "structure": {"cell": {"a": 12.748, "b": 7.612, "c": 8.877, "beta": 132.76}, "sites": [["Sr", "4e", 0, 0.1512, 0.25], ["H", "8f", 0.0331, 0.2511, 0.8645], ["Br", "8f", 0.1931, 0.4748, 0.6978], ["O", "4e", 0, 0.8224, 0.25], ["O", "8f", 0.0953, 0.3407, 0.1051], ["O", "8f", 0.1415, 0.0456, 0.6217], ["O", "8f", 0.1893, 0.4121, 0.5143]], "relaxed_in": "r²SCAN", "starting_structure": "a calculated one from the Materials Project"}, "values": {"electron_mass_mₑ": 1.4, "electron_masses_by_direction_mₑ": {"at 8° from c": 0.73, "at 8° from the normal to the bc plane": 1.3, "along b": 16}, "electron_density_of_states_mass_mₑ": 3.2, "effective_density_of_conduction_states_at_300_K_per_cm3": 1.4e+20, "conduction_bottom_at": "zone-boundary point k = (0.5, 0.5, 0)", "distance_to_the_next_conduction_band_eV": 0.22, "hole_mass_mₑ": 8.2, "hole_masses_by_direction_mₑ": {"at 7° from a": 4.1, "at 7° from the normal to the ab plane": 14, "along b": 19}, "hole_density_of_states_mass_mₑ": 12, "effective_density_of_valence_states_at_300_K_per_cm3": 1e+21, "valence_top_at": "near k = (0, 0.6, 0)", "distance_to_the_next_valence_band_eV": 0.0}, "ground_state": {"method": "r²SCAN", "program": "dft", "energy_above_hull_meV_per_atom": 89, "magnetic_order": "none"}, "run_times": {"this_property": ["r²SCAN single point with band energies, 5 runs (24 atoms, 3×3×3 k-mesh): from 8 s (bands at 55 k-points) to 20 s (bands at 320 k-points) on 16 vCPUs (AMD EPYC), summing to 82 s.", "r²SCAN single point with band energies (24 atoms, 3×3×3 k-mesh, bands at 1 k-point): 11 s on 4 vCPUs (AMD EPYC).", "BoltzTraP2, band interpolation and Boltzmann transport (24 atoms, 10 bands, 573 irreducible k-points): 7 s on 4 vCPUs (AMD EPYC).", "Together these used 23 vCPU-minutes."]}}